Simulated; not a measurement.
{"formula": "CdMnBr4", "space_group": "R-3m", "property": "band gap and magnetic moments under pressure", "method": {"name": "r²SCAN+U+rVV10 (U = 1.7 eV on Mn), from cells of slightly less and more volume with the shape and atoms relaxed, at 0 K", "program": "dft", "known_error": "In our tests of r²SCAN on nine mostly stiff crystals without moments, the gap's dE/d ln V was on average 1.0 eV from the measured one and its dE/dP 7 meV per GPa, though a soft crystal's error per GPa can be many times that, and those tests say nothing of a magnet's slopes."}, "notes": ["Its molecules, chains or layers are only weakly bound to one another, so the modulus, and any slope per GPa, is rough.", "The remaining notes are on the crystal's structure and ground state.", "In our tests on five chlorides and bromides, the gap in r²SCAN with a U was up to 1.5 eV too narrow.", "r²SCAN+U+rVV10 can choose the wrong magnetic order, or give one to a crystal that really has none."], "caution": "Some of these results are doubtful; see the notes after them.", "values": {"gap_slope_with_pressure_meV_per_GPa": 30.2, "gap_slope_with_log_volume_eV": -0.59, "least_direct_gap_slope_with_log_volume_eV": -0.59, "log_moment_slope_with_log_volume": 0.0, "hydrostatic_bulk_modulus_GPa": 19.6}, "structure": {"cell": {"a": 3.92, "c": 37.673}, "sites": [["Cd", "3a", 0, 0, 0], ["Mn", "3b", 0, 0, 0.5], ["Br", "6c", 0, 0, 0.2063], ["Br", "6c", 0, 0, 0.3757]], "relaxed_in": "r²SCAN+U+rVV10 (U = 1.7 eV on Mn)", "starting_structure": "a calculated one, made by putting other elements into a structure from the Materials Project or the Crystallography Open Database and relaxing it with the learned potential PET-OMat"}, "ground_state": {"method": "r²SCAN+U+rVV10", "program": "dft", "energy_above_hull_meV_per_atom": 3, "band_gap_eV": 3.27, "magnetic_order": "ferromagnetic", "kind_of_order_is_decided_in_this_method": false}, "notes_on_the_results": {"notes": ["With 2% less and more volume (steps of 0.02 in ln V), and the shape and atoms relaxed, in the same magnetic order, the pressure changes by +0.43 and −0.35 GPa, which is a bulk modulus of 19.6 GPa. Each 1% of volume changes a by 0.17% and c by 0.66%.", "The r²SCAN+U+rVV10 gap changes by +13 meV when squeezed and by −10 meV when stretched, so dE/d ln V is −0.59 eV and dE/dP is 30.2 meV per GPa.", "The gap stays direct, so the least direct gap has nearly the same slope.", "The integral of the spin density's size, which is 0.83 μB per atom, changes by 0.00% when squeezed and by 0.00% when stretched, so d ln m/d ln V is 0.00. The net moment doesn't change.", "A slope of under 1 eV in the volume is within the method's error, so even its sign is unsure.", "The remaining notes are on the crystal's structure and ground state.", "The magnetic order is undecided, since the lowest states are too close to rank with confidence.", "The gap depends on the order: in r²SCAN+U+rVV10 and on the same k-points, another state, with opposed spins and no net moment, has a gap that is 0.07 eV wider."]}, "run_times": {"this_property": ["r²SCAN+U+rVV10 relaxation in a fixed cell, 5 runs (6 atoms, 256 k-points, spin-polarised): from 6 s (1 step) to 18 s (4 steps) on 16 vCPUs, summing to 58 s.", "r²SCAN+U+rVV10 single point with band energies, 3 runs (6 atoms, 256 k-points, spin-polarised): from 17 s (bands at 21 k-points) to 22 s (bands at 34 k-points) on 4 vCPUs (Intel Xeon), summing to 58 s.", "Together these used 19 vCPU-minutes."]}}